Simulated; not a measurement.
{"series": "Scattering at the faces of Rh (fcc), with one of its outermost Rh atoms missing from the cell", "what_changes": "the face", "about": "These values are gathered from the members' own records, and the series may have further members that aren't given here. A pair of members is compared in the methods that have both. The methods disagree on it if two put it in opposite orders, each by more than any stated margin, and it's otherwise too close to tell if one is within that margin. Signs are counted likewise. A percentage is null where the mean size is within the margin. Agreement between methods doesn't show that they're right.", "quantities": [{"quantity": "the defect's cross-section, in Å²", "methods_and_checks": ["Plane-wave PAW DFT in the DFT code gave the probabilities with which the face reflects each Bloch state at the Fermi level of a half-infinite crystal into each other one. Boltzmann's equation then gave what that costs a current along the face, with the crystal's own band velocities and one mean free path for all states. Nothing is fitted. Structures were relaxed in r²SCAN (with rVV10 under a sheet), in cells about 1 nm wide, but for steps and ordered layers. A learned potential first relaxed any defects and roughness, and annealed or melted any cover that was laid at random, which may have ordered. All methods share those structures. Faces and their endings were chosen by their geometry, and not by their energies. drift_lost is 0 for a face that keeps every electron's velocity along it, and 1 for a diffuse one, and it passes 1 where electrons are turned back. One minus it is the specularity that gives a thick film the same resistivity under Fuchs' boundary condition on this crystal's own Fermi surface. That isn't the one that the free-electron formula would fit, nor the share that keeps its wavevector. The added resistivity times the thickness is for one such face on a film that is much thicker than the mean free path, and doesn't depend on that path. Both are means over the current's directions in the face, unless one is named. A point defect's cross-section is the rise in drift_lost over the flat bare face's, times the area for each defect. The atoms are frozen. Left out are roughness on scales beyond the cell, any conduction by surface states or by a covering layer itself, collisions while an electron lingers at the face, and a thin film's own quantised bands. This method missed its lab check. The main method differed from 14 measured rises in resistivity of thin single-crystal films, of 6 elemental metals, by a factor of 1.8 on average (all too low), with a guessed roughness or cover and the other face diffuse. In the one magnet it was over fourfold too low. It differed from 12 measured effects of covering or roughening a face by a factor of 2.0 on average, and on differences between one metal's covers did hardly better than predicting none. Nearly all of those measurements are from one laboratory. No compound has a firm check. Earlier calculations of scattering at faces missed too. For adsorbates in eight small cells, a cutoff of 570 eV, a thicker slab and a denser self-consistent mesh each moved drift_lost by at most 1.5%, four times the summed k-points by at most 3% (but one bare face's by 7%), and a deeper and finer relaxation by at most 6%. Cells 1.5 times as wide moved it by at most 3% for four rough faces and by +13% for an oxidised one, and raised four lone adsorbates' cross-sections by 0 to 23%. A smearing of 0.2 eV can itself change a face's reflections. Quantum wave packets, in tight-binding models fitted to DFT, were run on wide unrelaxed films 4 to 10 nm thick, with a lifetime of 15 fs. Their rise over the bulk's resistivity was the following multiple of this model's for the same finite film: 1.07 to 1.4 for rough Cu(111) and Cu(100), 1.4 to 1.6 for rough Rh(111), 1.6 to 2.4 for rough Mo(100), 0.8 to 0.9 for flat Cu(111), 1.2 to 1.3 for flat Rh(111), and 1.6 to 1.9 for flat Mo(100). On flat Cu(100) they gave a rise of 2 to 4%, where this model gives under 0.5%."], "members": [{"member": "Rh(111)", "note": "It has one in each 100 Å².", "r²SCAN": 15.8, "PBEsol": 15.7, "LAK": 15.7}, {"member": "Rh(100)", "note": "It has one in each 116 Å².", "r²SCAN": 26.1, "PBEsol": 26.6, "LAK": 25.6}], "agreement": {"margin": 1.5, "all methods": {"on_each_member's_sign": {"agree": 2, "disagree": 0}, "on_each_pair's_order": {"agree": 1, "disagree": 0}}, "PBEsol against r²SCAN": {"on_each_member's_sign": {"agree": 2, "disagree": 0}, "on_each_pair's_order": {"agree": 1, "disagree": 0}, "mean_difference": 0.2, "mean_absolute_difference_as_percent_of_the_mean_size": 1.4, "mean_absolute_difference_in_changes_between_members_as_percent_of_their_mean_size": 5.8}, "LAK against r²SCAN": {"on_each_member's_sign": {"agree": 2, "disagree": 0}, "on_each_pair's_order": {"agree": 1, "disagree": 0}, "mean_difference": -0.3, "mean_absolute_difference_as_percent_of_the_mean_size": 1.4, "mean_absolute_difference_in_changes_between_members_as_percent_of_their_mean_size": 3.9}}}, {"quantity": "the rise in resistivity times thickness for one defect on each nm², in µΩ cm nm", "methods_and_checks": ["Plane-wave PAW DFT in the DFT code gave the probabilities with which the face reflects each Bloch state at the Fermi level of a half-infinite crystal into each other one. Boltzmann's equation then gave what that costs a current along the face, with the crystal's own band velocities and one mean free path for all states. Nothing is fitted. Structures were relaxed in r²SCAN (with rVV10 under a sheet), in cells about 1 nm wide, but for steps and ordered layers. A learned potential first relaxed any defects and roughness, and annealed or melted any cover that was laid at random, which may have ordered. All methods share those structures. Faces and their endings were chosen by their geometry, and not by their energies. drift_lost is 0 for a face that keeps every electron's velocity along it, and 1 for a diffuse one, and it passes 1 where electrons are turned back. One minus it is the specularity that gives a thick film the same resistivity under Fuchs' boundary condition on this crystal's own Fermi surface. That isn't the one that the free-electron formula would fit, nor the share that keeps its wavevector. The added resistivity times the thickness is for one such face on a film that is much thicker than the mean free path, and doesn't depend on that path. Both are means over the current's directions in the face, unless one is named. A point defect's cross-section is the rise in drift_lost over the flat bare face's, times the area for each defect. The atoms are frozen. Left out are roughness on scales beyond the cell, any conduction by surface states or by a covering layer itself, collisions while an electron lingers at the face, and a thin film's own quantised bands. This method missed its lab check. The main method differed from 14 measured rises in resistivity of thin single-crystal films, of 6 elemental metals, by a factor of 1.8 on average (all too low), with a guessed roughness or cover and the other face diffuse. In the one magnet it was over fourfold too low. It differed from 12 measured effects of covering or roughening a face by a factor of 2.0 on average, and on differences between one metal's covers did hardly better than predicting none. Nearly all of those measurements are from one laboratory. No compound has a firm check. Earlier calculations of scattering at faces missed too. For adsorbates in eight small cells, a cutoff of 570 eV, a thicker slab and a denser self-consistent mesh each moved drift_lost by at most 1.5%, four times the summed k-points by at most 3% (but one bare face's by 7%), and a deeper and finer relaxation by at most 6%. Cells 1.5 times as wide moved it by at most 3% for four rough faces and by +13% for an oxidised one, and raised four lone adsorbates' cross-sections by 0 to 23%. A smearing of 0.2 eV can itself change a face's reflections. Quantum wave packets, in tight-binding models fitted to DFT, were run on wide unrelaxed films 4 to 10 nm thick, with a lifetime of 15 fs. Their rise over the bulk's resistivity was the following multiple of this model's for the same finite film: 1.07 to 1.4 for rough Cu(111) and Cu(100), 1.4 to 1.6 for rough Rh(111), 1.6 to 2.4 for rough Mo(100), 0.8 to 0.9 for flat Cu(111), 1.2 to 1.3 for flat Rh(111), and 1.6 to 1.9 for flat Mo(100). On flat Cu(100) they gave a rise of 2 to 4%, where this model gives under 0.5%."], "members": [{"member": "Rh(111)", "note": "It has one in each 100 Å².", "r²SCAN": 0.82, "PBEsol": 0.82, "LAK": 0.81}, {"member": "Rh(100)", "note": "It has one in each 116 Å².", "r²SCAN": 1.74, "PBEsol": 1.78, "LAK": 1.69}], "agreement": {"margin": 0.2, "all methods": {"on_each_member's_sign": {"agree": 2, "disagree": 0}, "on_each_pair's_order": {"agree": 1, "disagree": 0}}, "PBEsol against r²SCAN": {"on_each_member's_sign": {"agree": 2, "disagree": 0}, "on_each_pair's_order": {"agree": 1, "disagree": 0}, "mean_difference": 0.02, "mean_absolute_difference_as_percent_of_the_mean_size": 1.6, "mean_absolute_difference_in_changes_between_members_as_percent_of_their_mean_size": 4.3}, "LAK against r²SCAN": {"on_each_member's_sign": {"agree": 2, "disagree": 0}, "on_each_pair's_order": {"agree": 1, "disagree": 0}, "mean_difference": -0.03, "mean_absolute_difference_as_percent_of_the_mean_size": 2.3, "mean_absolute_difference_in_changes_between_members_as_percent_of_their_mean_size": 4.3}}}]}